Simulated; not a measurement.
{"formula": "La4Si2O7S3", "space_group": "I4_1/amd", "property": "point defect", "of": {"defect": "interstitial H"}, "method": {"name": "HSE06 supercell at one k-point, with the atoms held where r²SCAN left them after a search in PBEsol, and corrected for its size", "program": "VASP 6.6.1, with our DFT code for the band gap and the permittivities, and pydefect 0.10.1 for the correction", "known_error": "Hydrogen's levels were 0.09 eV from measured ones on average in eight semiconductors, though in wide gaps it came out deep where a shallow state is also seen."}, "notes": ["Charges from +1 to −1 were calculated, in a supercell of 64 atoms whose images lie 11.2 Å apart. There, at one mean-value k-point, away from Γ, VASP relaxed twelve defect structures with PBEsol, and then, with r²SCAN, the best at each charge that the defect held. A relaxation stops, often at its first step in the second functional, once it is predicted to gain under 4 meV more in the first or 8 meV in the second, and that gain is counted. One that runs out of steps may have up to 50 meV left. The size correction (after Kumagai and Oba) uses a static permittivity of 17.3 to 18.4 by axis.", "Only its likeliest places were calculated, so a lower one may have been missed. Only the nearest neighbours are listed, so longer bonds may be left out.", "The remaining notes are on the crystal's structure and ground state.", "The gap in r²SCAN is typically 20 to 30% too narrow, by our tests."], "caution": "Some of these results are doubtful; see the notes after them.", "structure": {"origin_choice": 2, "cell": {"a": 12.159, "c": 14.443}, "sites": [["La", "16g", 0.1709, 0.4209, 0.875], ["La", "16h", 0, 0.0124, 0.3424], ["Si", "16h", 0, 0.1266, 0.0977], ["O", "8e", 0, 0.25, 0.1435], ["O", "16h", 0, 0.0264, 0.1742], ["O", "32i", 0.1164, 0.11, 0.044], ["S", "4a", 0, 0.75, 0.125], ["S", "4b", 0, 0.25, 0.375], ["S", "16f", 0.3506, 0, 0]], "relaxed_in": "r²SCAN", "starting_structure": "a measured one from the Crystallography Open Database"}, "values": {"host_band_gap_eV": 3.74, "stable_charges": null, "transition_levels": [{"charges": "+1/-1", "above_valence_band_eV": null, "below_conduction_band_eV": null}]}, "ground_state": {"method": "r²SCAN", "program": "our DFT code", "energy_above_hull_meV_per_atom": 0, "magnetic_order": "none"}, "notes_on_the_results": {"notes": ["VASP then ran HSE06 on four of the defect's structures and on the perfect cell, with the atoms held. Those are the states that were stable in r²SCAN or might become so, and the hybrid hasn't tested any other charge. The valence-band top is the perfect cell's highest level, moved by r²SCAN's step from its k-point to the true top, and the gap of 3.7 eV is HSE06's by our DFT code.", "As the Fermi level rises through the gap, the defect's charge seems to go from +1 to −1. (+1/−1) isn't settled: at a charge of 0, no state was found that holds its electron, but with a calculated band mass of 4.4 free-electron masses that would be bound too tightly for a hydrogen-like model. Whatever that state's energy, the charges +1 and −1 cross 2.62 eV above the valence-band top and 1.12 eV below the conduction-band bottom, so the donor level is at least that deep. The charge of −1 may not be stable at all, since the state at a charge of 0 may lie lower.", "Counting from the valence-band top, the study from r²SCAN's energies, in the same gap, has (+1/−1) at 2.51 eV.", "At a charge of +1, it has 1 S at 1.36 Å. At a charge of −1, it has 1 Si at 1.79 Å, 1 O at 2.17 Å and 2 La at 2.32 Å.", "Much of the conduction-band bottom lies on La, whose 4f levels r²SCAN misplaces, so the defect's levels are less sure than usual.", "These further numbers aren't settled. Another state at a charge of 0 isn't counted, since a carrier has a wide orbital, which in so small a cell gains too much by exchange with itself. If it is counted, then by HSE06's own states, at +1, 0 and −1, the metastable (+1/0) lies 0.15 eV below the conduction-band bottom. The energy of so spread an electron depends on the cell. At its one k-point, the perfect crystal's lowest empty level lies 0.11 eV above the conduction-band bottom, and the electron gains up to 0.12 eV by exchange with itself.", "HSE06 often makes so wide a gap too narrow, by a few tenths of an eV or, in the widest, by over 2 eV, so levels may lie further from one edge or both than is given, and one just inside the true gap may be missed."]}, "run_times": {"this_property": ["Our DFT code, r²SCAN single point (64 atoms, 2×2×2 k-mesh): 18 s on 4 vCPUs (AMD EPYC 9R45).", "Our DFT code, HSE06 single point with band energies (64 atoms, 2×2×2 k-mesh, bands at 1 k-point): 7.5 min on 32 vCPUs (Intel Xeon).", "Our DFT code, r²SCAN single point with band energies (64 atoms, 16 k-points, bands at 4 k-points): 15 s on 16 vCPUs (Intel Xeon).", "Our DFT code, r²SCAN DFPT Γ-point phonons, permittivity and Born charges with their ground state (64 atoms, 16 k-points, further k-points of its own for the field's response): 5.3 min on 16 vCPUs (AMD EPYC).", "pydefect, finite-size charge corrections, 21 runs: 1 to 4 s each on 4 vCPUs, summing to 53 s.", "Its runs, timed or not, include those on the perfect crystal, and the semilocal search for the defect's structures."]}}